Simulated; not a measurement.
{"formula": "BaZn2As2", "space_group": "Fddd", "property": "effective masses", "method": {"name": "r²SCAN+rVV10 without spin–orbit coupling or phonons, as the bare bands' conductivity masses, averaged over each edge's carriers at 300 K", "program": "The DFT code and BoltzTraP2 26.3.1", "known_error": "In our tests against HSE06 with spin–orbit coupling, r²SCAN's mean masses were 8% off for the electrons of 12 semiconductors and 13% off for the holes of nine, which were mostly too light."}, "notes": ["A carrier's mass is the harmonic mean over directions.", "The distance to the next band is the least at one k-point, among the states within 0.1 eV of the edge."], "caution": "The crystal's structure or ground state is in some doubt; see the notes after the results.", "structure": {"origin_choice": 2, "cell": {"a": 8.235, "b": 10.699, "c": 10.869}, "sites": [["Ba", "8a", 0.125, 0.125, 0.125], ["Zn", "16f", 0.125, 0.4958, 0.125], ["As", "16g", 0.125, 0.125, 0.4287]], "relaxed_in": "r²SCAN+rVV10", "starting_structure": "a calculated one from the Alexandria database"}, "values": {"electron_mass_mₑ": 0.29, "electron_masses_by_direction_mₑ": {"along a": 0.15, "along b": 0.44, "along c": 0.94}, "electron_density_of_states_mass_mₑ": 0.38, "effective_density_of_conduction_states_at_300_K_per_cm3": 6e+18, "conduction_bottom_at": "Γ", "distance_to_the_next_conduction_band_eV": 0.86, "hole_mass_mₑ": 0.47, "hole_masses_by_direction_mₑ": {"along a": 0.31, "along b": 0.39, "along c": 1.8}, "hole_density_of_states_mass_mₑ": 0.72, "effective_density_of_valence_states_at_300_K_per_cm3": 1.5e+19, "valence_top_at": "Γ", "distance_to_the_next_valence_band_eV": 0.01}, "ground_state": {"method": "r²SCAN+rVV10", "program": "dft", "energy_above_hull_meV_per_atom": 59, "magnetic_order": "none"}, "notes_on_the_results": {"notes": ["The remaining notes are on the crystal's structure and ground state.", "The crystal lies 59 meV per atom above another structure of this formula, a measured one (COD 7221354) in space group Pnma.", "In r²SCAN+rVV10, a gap as narrow as this crystal's is often half the real one, or less."]}, "run_times": {"this_property": ["r²SCAN+rVV10 single point with band energies, 6 runs (10 atoms, 105 k-points): from 9 s (bands at 46 k-points) to 19 s (bands at 252 k-points) on 16 vCPUs (AMD EPYC), summing to 83 s.", "BoltzTraP2, band interpolation and Boltzmann transport (10 atoms, 3 bands, 703 irreducible k-points): 19 s on 4 vCPUs (AMD EPYC).", "Together these used 23 vCPU-minutes."]}}